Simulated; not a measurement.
{"formula": "La4MnSn8", "space_group": "Pmm2", "property": "electric field gradients and quadrupole couplings", "method": {"name": "r²SCAN", "program": "dft", "known_error": "In our tests on 74 crystals, none a known magnet or with a U, 83 quadrupole couplings lay typically 10% from the measured ones, but small ones can be far off, and in four salts with nearly degenerate d orbitals Fe's Mössbauer splittings were mostly 1.6 to 3 times too large."}, "notes": ["The gradients are for atoms at rest. Vzz is the tensor's principal value of largest size. A coupling is the size of eQVzz/h, for the isotope's tabulated quadrupole moment Q (Stone, IAEA, INDC(NDS)-0833, 2021). A site's number counts its element's sites in the structure's order.", "Spin–orbit coupling is left out, which can move the gradients at and beside Sn. In our tests it moved some heavy elements' by next to nothing, and Bi's in Bi₂Se₃ by over half.", "The gradients are those of the magnetic state, whose order, uneven filling of the orbitals or slight distortion can give a site a gradient or an asymmetry that the structure's symmetry forbids. Where it makes a site's atoms differ, the largest is given. An NQR line leaves out the hyperfine field of that order, which would split it.", "The remaining notes are on the crystal's structure and ground state.", "r²SCAN can give a metal moments that are too large, or that the real one lacks, and can choose the wrong order."], "caution": "Some of these results are doubtful; see the notes after them.", "values": {"sites": {"La1": {"Vzz_1e21_V_per_m2": -3.66, "asymmetry": 0.18, "isotope": "139La", "quadrupole_coupling_size_MHz": 18.2, "highest_NQR_line_MHz": 3.89}, "La2": {"Vzz_1e21_V_per_m2": -2.71, "asymmetry": 0.15, "isotope": "139La", "quadrupole_coupling_size_MHz": 13.5, "highest_NQR_line_MHz": 2.89}, "La3": {"Vzz_1e21_V_per_m2": -2.41, "asymmetry": 0.16, "isotope": "139La", "quadrupole_coupling_size_MHz": 12.0, "highest_NQR_line_MHz": 2.56}, "La4": {"Vzz_1e21_V_per_m2": 3.63, "asymmetry": 1.0, "isotope": "139La", "quadrupole_coupling_size_MHz": 18.1, "highest_NQR_line_MHz": 3.46}, "Mn": {"Vzz_1e21_V_per_m2": -0.93, "asymmetry": 0.62, "Vzz_axis": "along b", "isotope": "55Mn", "quadrupole_coupling_size_MHz": 7.42, "highest_NQR_line_MHz": 2.09}, "Sn1": {"Vzz_1e21_V_per_m2": -21.8, "asymmetry": 0.05}, "Sn2": {"Vzz_1e21_V_per_m2": -7.49, "asymmetry": 0.96}, "Sn3": {"Vzz_1e21_V_per_m2": -17.4, "asymmetry": 0.69}, "Sn4": {"Vzz_1e21_V_per_m2": -21.9, "asymmetry": 0.92}, "Sn5": {"Vzz_1e21_V_per_m2": -22.1, "asymmetry": 0.51}, "Sn6": {"Vzz_1e21_V_per_m2": 23.2, "asymmetry": 0.69}, "Sn7": {"Vzz_1e21_V_per_m2": -15.4, "asymmetry": 0.59}, "Sn8": {"Vzz_1e21_V_per_m2": -23.4, "asymmetry": 0.07}}}, "structure": {"cell": {"a": 4.48, "b": 4.622, "c": 18.133}, "sites": [["La", "1a", 0, 0, 0], ["La", "1b", 0, 0.5, 0.4912], ["La", "1c", 0.5, 0, 0.2055], ["La", "1d", 0.5, 0.5, 0.7037], ["Mn", "1a", 0, 0, 0.7815], ["Sn", "1a", 0, 0, 0.3514], ["Sn", "1a", 0, 0, 0.6359], ["Sn", "1b", 0, 0.5, 0.1583], ["Sn", "1b", 0, 0.5, 0.8607], ["Sn", "1c", 0.5, 0, 0.5327], ["Sn", "1c", 0.5, 0, 0.864], ["Sn", "1d", 0.5, 0.5, 0.0534], ["Sn", "1d", 0.5, 0.5, 0.345]], "relaxed_in": "r²SCAN", "starting_structure": "a calculated one from the Alexandria database"}, "ground_state": {"method": "r²SCAN", "program": "dft", "energy_above_hull_meV_per_atom": 28, "magnetic_order": "antiferromagnetic"}, "notes_on_the_results": {"notes": ["At Mn, a coarser mesh of k-points changes the gradient by 8%.", "By Löwdin's projections, Mn's d orbitals hold 5.58 electrons, and dxy + dx²−y² − (dxz + dyz)/2 − dz² is −0.09, with z along the axis of Vzz. These counts move charge from anions to cations, so they compare only between sites with like neighbours, and to about 0.03 electron. A positive imbalance makes Vzz more positive, but uneven p orbitals, which aren't counted, often outweigh it.", "At La1, La2, La3, La4, Sn1, Sn2, Sn3, Sn4, Sn5, Sn6, Sn7 and Sn8, a coarser mesh of k-points may change the gradient by up to a quarter, or by 0.04 × 10²¹ V/m² where it is small.", "Where the asymmetry is near 1, Vzz's sign and axis say little."]}, "run_times": {"this_property": ["r²SCAN single point with electric field gradients, 2 runs (26 atoms, spin-polarised): 85 s (80 k-points) and 2.2 min (128 k-points) on 16 vCPUs (AMD EPYC).", "r²SCAN single point (26 atoms, 128 k-points, spin-polarised): 3.0 min on 16 vCPUs (AMD EPYC).", "Together these used 1.8 vCPU-hours."]}}